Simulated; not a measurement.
{"formula": "TaNiAu", "space_group": "Imm2", "property": "orbital make-up of the electronic states", "method": {"name": "r²SCAN, with Löwdin's projections of the states", "program": "our DFT code", "known_error": "In our tests on 61 crystals, our DFT code and VASP agreed within 0.05 eV on a centre and 1 point on a share nine times in ten, but another choice of orbitals often changes a share by 10 to 60% of itself, and typically moves a centre by 0.1 eV, or by 0.3 for an early metal's d and 0.7 for a metal's p."}, "notes": ["Our DFT code projects the states on free atoms' orbitals, made orthogonal by Löwdin's method, and our own script averages over energy, so counts and shares are approximate.", "A shell's centre is the mean energy of the middle 80% of its filled states, over all its element's atoms, and its marks are the means around their 10% and 90% points. Its count includes its share of the bonds, so a formally empty shell has one too.", "Energies are from the Fermi level, and states are counted down to −12 eV, or −17 for Ta 5d. A shell may have gaps between its marks, so its centre is a mean and needn't be a level. Weight in a distant band can pull a mark far out, and the centre too.", "Densities of states are of both spins, and are converged to about 5%, except beside narrow peaks and in dips. Those at the Fermi level are averaged over about 0.1 eV, so beside a steep edge they take in its tail.", "The rest of the states lies in shells that aren't named, such as most elements' outer s, or in no orbital, as between the atoms. Most metals' empty p shells aren't projected on, so their neighbours' counts and shares take in part of that weight.", "These states are calculated without spin–orbit coupling, which would split Au 5d and Ta 5d."], "values": {"filled_shells": {"Ta 5d": {"electrons_per_atom": 4.1, "centre_eV": -3.04, "lower_mark_eV": -6.7, "upper_mark_eV": -0.5}, "Ni 3d": {"electrons_per_atom": 8.9, "centre_eV": -2.08, "lower_mark_eV": -3.5, "upper_mark_eV": -1.1}, "Au 5d": {"electrons_per_atom": 9.5, "centre_eV": -5.96, "lower_mark_eV": -7.0, "upper_mark_eV": -3.5}}, "states_at_the_fermi_level_per_eV_per_atom": 0.52, "mean_states_per_eV_per_atom_in_ranges_from_the_fermi_level": {"−1.5 to 0 eV": 0.64, "−0.3 to 0 eV": 0.62, "0 to 0.3 eV": 0.46, "0 to 1.5 eV": 0.69}, "shares_at_the_fermi_level_percent": {"Ta 5d": 55, "Ni 3d": 26, "Au 5d": 5, "the rest": 13}, "states_at_the_fermi_level_per_eV_per_atom_of_its_element": {"Ta 5d": 0.87, "Ni 3d": 0.41, "Au 5d": 0.086}}, "structure": {"cell": {"a": 2.976, "b": 3.611, "c": 8.391}, "sites": [["Ta", "2a", 0, 0, 0], ["Ni", "2a", 0, 0, 0.3466], ["Au", "2a", 0, 0, 0.6801]], "relaxed_in": "r²SCAN", "starting_structure": "a calculated one from the Alexandria database"}, "ground_state": {"method": "r²SCAN", "program": "our DFT code", "energy_above_hull_meV_per_atom": 56, "magnetic_order": "none"}, "notes_on_the_results": {"notes": ["Within 1.5 eV of the Fermi level the density of states, per eV and atom and averaged over about 0.1 eV, is highest (2.33) at the lower end of that range. Within 1.5 eV of the Fermi level it is lowest (0.33) at +0.50 eV."]}, "run_times": {"this_property": ["Our DFT code, r²SCAN single point with density of states (3 atoms, 13×13×13 k-mesh, 23×23×23 k-mesh for the density of states): 26 s on 16 vCPUs (Intel Xeon)."]}}